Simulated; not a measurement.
{"formula": "KNaHgBr4", "space_group": "P2_1/m", "property": "Bader charges", "method": {"name": "r²SCAN+rVV10, with Bader's analysis of the density", "program": "our DFT code", "known_error": "In our tests on over 100 crystals, our DFT code's and VASP's mean charges of an element differed by 0.01 e in the median, and by about 0.3 e at most, in perchlorates, where our DFT code's match a calculation with all the electrons."}, "notes": ["A Bader charge is not an oxidation state: in a salt it's usually smaller, and in an alloy it also counts how the atoms share the space.", "Our own script averages the atoms' charges, and gives any maximum of the density on a bond between two like atoms of a non-metal or metalloid to those atoms.", "The values leave out spin–orbit coupling.", "The remaining notes are on the crystal's structure and ground state.", "The gap of a halide in r²SCAN+rVV10 is typically 25 to 35% too narrow, by our tests."], "values": {"mean_charges_e": {"K": 0.86, "Na": 0.89, "Hg": 0.66, "Br": -0.6}, "mean_basin_volumes_Å3": {"K": 22.2, "Na": 10.6, "Hg": 24.7, "Br": 41.2}}, "structure": {"cell": {"a": 7.178, "b": 7.431, "c": 8.65, "beta": 105.71}, "sites": [["K", "2e", 0.2074, 0.25, 0.0449], ["Na", "2e", 0.2216, 0.25, 0.5615], ["Hg", "2e", 0.7575, 0.25, 0.6674], ["Br", "2e", 0.5152, 0.25, 0.3854], ["Br", "2e", 0.5665, 0.25, 0.8851], ["Br", "4f", 0.0215, 0.5112, 0.7287]], "relaxed_in": "r²SCAN+rVV10", "starting_structure": "a calculated one from the Alexandria database"}, "ground_state": {"method": "r²SCAN+rVV10", "program": "our DFT code", "energy_above_hull_meV_per_atom": 57, "magnetic_order": "none"}, "run_times": {"this_property": ["Our DFT code, r²SCAN+rVV10 single point with Bader charges (14 atoms, 90 k-points): 14 s on 16 vCPUs (Intel Xeon)."]}}